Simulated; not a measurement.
{"material": "amorphous Si₉₂Ti₈ oxide", "nominal_atomic_percent": {"O": 66.67, "Si": 30.67, "Ti": 2.67}, "how_its_cells_were_made": "The learned potential PET-MAD-S 1.6 cooled 6 melts of about 100 atoms (starting temperature 4400 to 4500 K) at 97 to 99 K/ps, with its pressure corrected to DFT's, to 45% of their starting temperature, and then to 300 K in a few ps. VASP, in r²SCAN+rVV10 without spin, then relaxed each glass's atoms and volume at 0 K. Springs kept the hot anions from pairing. So fast a quench leaves more disorder than a real glass has, and the composition may really crystallise or unmix.", "cell": "Number 4 of 6. One cell's values scatter about the glass's.", "atoms_in_the_cell": {"O": 68, "Si": 31, "Ti": 3}, "structure": {"method": "A learned potential's quench, last relaxed in r²SCAN+rVV10 by our DFT code.", "cubic_cell_side_angstrom": 11.573, "positions_angstrom": {"O": [[0.52, 2.76, 10.03], [6.95, 4.7, 7.52], [4.73, 8.05, 8.42], [10.95, 5.41, 4.95], [7.86, 7.75, 5.9], [11.3, 7.46, 3.33], [8.64, 7.09, 3.51], [0.59, 5.4, 7.32], [10.61, 10.57, 9.27], [0.71, 3.14, 1.03], [2.18, 3.71, 4.79], [1.95, 10.74, 6.98], [3.52, 10.81, 2.93], [2.87, 1.78, 3.33], [10.08, 4.29, 2.05], [2.23, 4.51, 10.97], [0.19, 8.52, 10.7], [1.82, 0.52, 1.37], [4.55, 6.46, 10.72], [2.14, 10.14, 11.29], [4.37, 0.72, 7.66], [6.18, 10.16, 7.7], [11.0, 11.18, 6.64], [10.48, 7.39, 6.64], [2.67, 8.15, 6.8], [2.33, 8.56, 9.3], [8.9, 0.54, 7.84], [4.08, 5.57, 4.02], [2.71, 1.26, 9.61], [11.27, 10.78, 0.3], [7.3, 8.45, 0.9], [6.32, 10.97, 0.49], [5.37, 4.07, 0.07], [4.46, 1.1, 1.31], [9.48, 5.04, 7.04], [0.81, 5.12, 2.71], [6.03, 7.25, 3.94], [7.55, 5.31, 5.07], [8.14, 4.39, 0.45], [3.58, 8.2, 3.29], [1.29, 1.15, 5.33], [9.31, 9.1, 11.03], [6.86, 2.0, 0.51], [2.23, 3.54, 8.24], [1.75, 6.39, 4.7], [2.49, 7.58, 0.24], [1.38, 9.6, 2.14], [8.34, 2.97, 5.98], [9.14, 9.54, 7.33], [2.76, 6.14, 8.68], [4.24, 10.45, 9.45], [1.85, 9.54, 4.67], [9.35, 6.66, 0.69], [0.22, 2.63, 3.48], [0.77, 1.39, 7.86], [6.49, 2.19, 7.83], [5.18, 1.1, 10.32], [4.61, 6.53, 1.71], [10.9, 4.81, 11.21], [9.63, 8.95, 2.02], [4.83, 4.06, 9.0], [9.78, 9.1, 4.75], [3.22, 5.2, 6.48], [6.48, 9.18, 10.1], [6.69, 0.47, 5.67], [4.77, 8.83, 0.45], [4.16, 10.08, 5.73], [7.24, 3.51, 9.88]], "Si": [[1.2, 10.69, 0.92], [1.58, 2.23, 8.95], [0.87, 0.33, 6.66], [2.14, 5.03, 7.67], [0.72, 3.89, 11.18], [4.1, 0.5, 9.26], [2.65, 9.6, 6.07], [10.73, 9.78, 10.68], [7.46, 6.85, 4.6], [2.6, 9.5, 3.23], [9.32, 8.45, 6.18], [5.41, 9.43, 8.92], [0.39, 6.12, 3.9], [8.9, 8.22, 0.76], [4.1, 7.36, 0.42], [6.25, 9.39, 0.11], [6.91, 3.51, 11.46], [8.09, 4.52, 6.38], [9.61, 5.05, 0.66], [9.92, 10.87, 7.82], [10.8, 5.8, 6.52], [3.21, 0.67, 2.22], [3.16, 7.68, 8.27], [5.7, 0.88, 0.28], [2.82, 5.18, 4.93], [1.63, 2.29, 4.24], [1.81, 8.64, 10.79], [0.01, 3.75, 2.34], [4.58, 6.92, 3.27], [6.33, 3.63, 8.56], [9.85, 8.18, 3.41]], "Ti": [[5.32, 11.22, 6.53], [7.73, 1.47, 6.78], [4.07, 4.73, 10.53]]}}, "density": {"method": "The volume that VASP's r²SCAN+rVV10 gave after the learned potential's quench.", "known_error": "It was 4% from the measured density (root mean square) in 45 oxide glasses and dense films.", "g_per_cm3": 2.25}, "thermal_conductivity": {"method": "Calculated by the harmonic theory of Allen and Feldman, in r²SCAN+rVV10 without spin, by our plane-wave PAW DFT code. That relaxed the cell's atoms again at its volume, to 0.003 eV/Å, and found its force constants by perturbation theory, at 500 eV and Γ. They were interpolated to 4×4×4 wavevectors, with the long-ranged forces of the Born charges. A mode's diffusivity sums its couplings to the others by the heat flux, and we gave that sum's delta function a Gaussian's standard deviation of 1.5 meV, which is four spacings of the lower half of the modes. The modes have Bose–Einstein statistics, and the structure is frozen at every temperature. Anharmonicity, the long free paths of sound waves, any electrons' heat and a film's interfaces are left out.", "known_error": "It usually reads low, and it failed its check on films. For about 55 bulk oxide glasses at room temperature, it gave a median 0.8 of the measured value, and 0.65 to 1.1 for eight in ten. About a quarter of those were measured as diffusivities, which we multiplied by our own heat capacities. For 19 oxide and nitride films the median was 0.8 too, but that range was 0.5 to 1.6, and it predicted the changes between one laboratory's films no better than assuming none. In–Zn and In–Ga–Zn oxides read 0.45 to 0.75, and no oxide of Hf or Zr could be checked. Other temperatures are nearly unchecked, and the cold values can be much lower still, as Si₃N₄'s was at 100 K.", "at_300_k_w_per_m_k": 0.848, "along_x_y_and_z_at_300_k_w_per_m_k": [0.842, 0.856, 0.844], "by_temperature_w_per_m_k": {"100 K": 0.417, "150 K": 0.584, "200 K": 0.701, "250 K": 0.785, "300 K": 0.848, "400 K": 0.933, "500 K": 0.987, "600 K": 1.02}}, "dielectric_response": {"method": "Perturbation theory in r²SCAN+rVV10 by our DFT code, on a shifted 2×2×2 mesh, with the ions' part from the harmonic modes at Γ. One soft mode can dominate that part in a cell.", "known_error": "These weren't themselves checked against measurements. In 356 oxide cells both constants were a median 2% above those of a method in VASP, whose static constant erred by about 25% against measured oxides. That one was 1.6 to 1.8 times too high for five of nine films with much La or Zr, and only 0.4 to 0.6 of the four highest measured constants, those of Nb₂O₅, SrTa₂O₆, LaLuO₃ and a bismuth borate.", "electronic_dielectric_constant": 2.24, "static_dielectric_constant": 4.01, "mean_born_charges_e": {"O": -1.63, "Si": 3.24, "Ti": 3.52}}, "run_times": ["r²SCAN+rVV10 relaxation, perturbation theory with a field and Allen–Feldman sums in our DFT code (102 atoms): 462 s on 16 vCPUs (AMD EPYC)."]}